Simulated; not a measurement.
{"property": "core-level binding energies and their shifts (XPS)", "surface": "bare W(110)", "species": "HfI4 (hafnium tetraiodide), adsorbed whole. Its Hf is bonded to 4 W of the surface; 2 of its I are each bonded to 3 W of the surface; 2 of its I are each bonded to 1 W of the surface.", "structure_from": "r²SCAN+rVV10 in our DFT code relaxed it, after a search with a learned potential. It's the lowest structure found in which the adsorbate stays whole, and its reactions, which may lead lower, weren't searched for. In that functional it lies at -5.54 eV from the clean slab and the free adsorbate.", "series": ["Core levels after adsorption of compounds of Hf on bare W(110), changing the ligands", "Core levels after adsorption of the compounds MI4 on bare W(110), changing the central atom M", "Core levels after adsorption of HfI4 on the close-packed faces of bare metals, changing the metal", "Core levels after adsorption of HfI4 on the metals, nitrides and oxides that meet in selective deposition, changing the surface"], "slab": "The slab was cut from the bulk crystal, with 4 atomic layers. The lowest 2 are held at the bulk's places. Here its cell has 64 W, Hf and 4 I in all, on 1.13 nm², which makes 0.88 of the added species per nm².", "definition": "A binding energy is the energy that takes one electron out of that atom's core shell, with the other electrons relaxed and the nuclei held, as in the main line of an X-ray photoelectron spectrum (XPS). It counts from the Fermi level. For a shift from a gas, the clean face's work function is added. A shift is this line less the other, so that a positive one is a higher binding energy. Its initial-state part is the change in the depth of the shell's Kohn–Sham level without a hole, and its final-state part is the rest, which is negative where the hole is better screened. Satellites, multiplets and vibrations are left out.", "method": "Plane-wave PAW DFT in VASP 6.6.1, in r²SCAN, RPBE and PBEsol, all on that one structure, with a cutoff of 450 eV, real-space projectors, Gaussian smearing of 0.15 eV, a Γ-centred 3×3 mesh, and the Coulomb kernel cut off across the vacuum. The PAW files are W_sv_GW, Hf_sv_GW and I. Each energy is the difference of two self-consistent total energies, with and without the hole (ΔSCF). The hole is spherical and has no spin, and the rest of the core is frozen. The runs have no spin. The electron goes to the Fermi level. Our own classical correction, for a charge and its mirror image with the calculated dipole, takes out the repulsion of the hole's periodic images. Charges are Bader's, from critic2, and count the hole's own. They're only a rough guide to a shift, since a hole makes its atom's basin swell, and the border between two atoms of one element moves easily. So a species' gain of Bader electrons overstates what the hole draws from the slab, most of all where its atom is bonded to the surface. A bond here is a distance within about 0.4 Å of the sum of two covalent radii.", "scale": "The calculation gives only differences, so each functional is made to match one measured line of each element, which no shift depends on: Hf 4f7/2 at 14.2 eV from the Fermi level in hafnium (as given by the X-Ray Data Booklet); I 3d5/2 at 627.56 eV in HI gas (as given by Beach, 1985); W 4f7/2 at 31.4 eV from the Fermi level in tungsten (as given by the X-Ray Data Booklet).", "known_errors": "Our lab check was on faces of metals, clean and with atoms or small molecules. r²SCAN missed 19 measured shifts of the substrate's own top atoms by 0.07 eV on average, or 20% of their mean size (RPBE by 0.06 eV and PBEsol by 0.06 eV), and by 0.1 at most, and had the right sign in 15 of the 15 of 0.2 eV or more. It missed 34 binding energies by 0.20 eV on average, or 0.05% (RPBE by 0.26 eV and PBEsol by 0.27 eV), and by 0.7 at most. In a change of those from one species or surface to another it missed by 0.29 eV, or 23% of the changes' mean size. That met our own marks. It had no case like this one, with such a species on this sort of substrate, so these values' errors may be larger. A transition metal's own line in a compound is less sure: r²SCAN missed 6 measured shifts of Ti, Cr, Fe and Co between gases by 0.45 eV on average, or 18% (HSE06 by 0.30 eV). The scale of Hf is set in a metallic crystal, and carries over to other materials less well. On such scales r²SCAN's binding energies of gases were off from measurements by -0.1 to +0.1 eV for Sn, -1.2 to -0.3 eV for Ti, -1.1 to -0.3 eV for Cr, +0.3 to +0.4 eV for Fe and +0.2 to +0.9 eV for Co (at most 0.3%), and no other element was tested. A distance between such a line and another element's has that error too, and shifts between like compounds should be surer. On the molecules by which we chose the PAW files, r²SCAN's shifts differed on average from those of all-electron PySCF, whose whole core relaxes, by 0.04 eV for Hf (2%; 3 molecules; 0.25 eV in the final-state part alone), 0.05 eV for I (1%; 3 molecules; 0.32 eV in the final-state part alone) and 0.07 eV for W (1%; 4 molecules; 0.03 eV in the final-state part alone). In tests on Al, Cu or Ru, a line moved by 0.02 eV on average and 0.07 at most with the holes twice as far apart, at the same coverage (6 holes, in PBEsol); by 0.01 eV on average and 0.02 at most with a finer k-mesh (6 holes, in PBEsol); by 0.04 eV on average and 0.14 at most with a cutoff of 600 eV and exact projectors (6 holes, in r²SCAN). At the top of a tall species the holes' distance moved one by 0.11 eV. No thicker slab of a metal was tested. No shift of a surface species from a free molecule was checked against measurements, and such a one also has the error of the face's vacuum level. The lines are for this coverage, and include the field of the species in the other cells. In three PBEsol tests outside metals, a quarter of the coverage moved a line by 0.14 to 0.37 eV, or 14 to 27% of the species' change to the vacuum level. A line also depends on its structure: bonds 0.02 Å shorter moved one molecule's Hf 4f by 0.22 eV.", "doubts_on_the_structure": ["It counts as whole, but has 2 Hf–I bonds stretched by over 18%, and so has gone part of the way to a reaction."], "substrate": {"about": "Its own lines are of a hole in a supercell of 64 atoms of the bulk crystal, at the slab's calculated lattice. The scales' crystals have lattices of their own, so even a pure metal's line can differ a little from the one that sets its scale.", "binding_energy_eV": {"W 4f7/2": {"r²SCAN": 31.39, "RPBE": 31.39, "PBEsol": 31.39}}, "clean_face's_work_function_eV": {"r²SCAN": 4.92, "RPBE": 4.68, "PBEsol": 4.92}, "work_function_with_the_species_in_r²SCAN_eV": 3.96}, "lines": [{"line": "Hf 4f7/2", "atom": "Hf1", "which_is": "Hf in HfI4, bonded to 4 I, and to 4 W of the surface", "atoms_like_it_with_itself": 1, "bond_lengths_ang": {"I": [2.86, 2.86, 3.2, 3.2], "surface W": [2.75, 2.75, 3.08, 3.08]}, "height_over_the_clean_face's_outermost_heavy_atom_ang": 2.2, "binding_energy_eV": {"r²SCAN": 15.01, "RPBE": 14.94, "PBEsol": 14.93}, "shifts": [{"from": "free HfI4's Hf bonded to 4 I", "eV": {"r²SCAN": -3.37, "RPBE": -3.29, "PBEsol": -3.11}, "initial-state_part_in_r²SCAN_eV": -0.85, "final-state_part_in_r²SCAN_eV": -2.52}], "in_r²SCAN": {"bader_charge_without_and_with_the_hole_e": [1.36, 0.81], "species'_gain_of_bader_electrons_with_the_hole": 1.37, "correction_for_the_hole's_images_already_included_eV": 0.0}}, {"line": "I 3d5/2", "atom": "I2", "which_is": "I in HfI4, bonded to Hf, and to 3 W of the surface", "atoms_like_it_with_itself": 2, "bond_lengths_ang": {"Hf": [3.2], "surface W": [2.89, 2.89, 2.94]}, "height_over_the_clean_face's_outermost_heavy_atom_ang": 2.4, "binding_energy_eV": {"r²SCAN": 620.49, "RPBE": 620.51, "PBEsol": 620.49}, "shifts": [{"from": "free HfI4's I bonded to Hf", "eV": {"r²SCAN": -0.89, "RPBE": -1.03, "PBEsol": -0.91}, "initial-state_part_in_r²SCAN_eV": 1.71, "final-state_part_in_r²SCAN_eV": -2.6}], "in_r²SCAN": {"bader_charge_without_and_with_the_hole_e": [-0.46, -0.12], "species'_gain_of_bader_electrons_with_the_hole": 0.75, "correction_for_the_hole's_images_already_included_eV": 0.0}}, {"line": "I 3d5/2", "atom": "I3", "which_is": "I in HfI4, bonded to Hf, and to W of the surface", "atoms_like_it_with_itself": 2, "bond_lengths_ang": {"Hf": [2.86], "surface W": [2.9]}, "height_over_the_clean_face's_outermost_heavy_atom_ang": 2.9, "binding_energy_eV": {"r²SCAN": 619.96, "RPBE": 620.01, "PBEsol": 619.99}, "shifts": [{"from": "free HfI4's I bonded to Hf", "eV": {"r²SCAN": -1.42, "RPBE": -1.53, "PBEsol": -1.41}, "initial-state_part_in_r²SCAN_eV": 0.86, "final-state_part_in_r²SCAN_eV": -2.28}], "in_r²SCAN": {"bader_charge_without_and_with_the_hole_e": [-0.53, -0.07], "species'_gain_of_bader_electrons_with_the_hole": 0.74, "correction_for_the_hole's_images_already_included_eV": -0.01}}, {"line": "W 4f7/2", "atom": "W4", "which_is": "surface W bonded to 10 W, and to Hf and I of the species", "atoms_like_it_with_itself": 4, "bond_lengths_ang": {"W": "2.68 to 3.22", "species Hf": [2.75], "species I": [2.89]}, "height_over_the_clean_face's_outermost_heavy_atom_ang": 0.0, "binding_energy_eV": {"r²SCAN": 31.05, "RPBE": 31.07, "PBEsol": 31.08}, "shifts": [{"from": "the substrate's own line", "eV": {"r²SCAN": -0.34, "RPBE": -0.32, "PBEsol": -0.31}, "initial-state_part_in_r²SCAN_eV": -0.25, "final-state_part_in_r²SCAN_eV": -0.09}], "in_r²SCAN": {"bader_charge_without_and_with_the_hole_e": [-0.1, -0.7], "range_of_the_like_atoms'_initial-state_shifts_from_this_one_eV": [0.0, 0.25], "correction_for_the_hole's_images_already_included_eV": 0.0}}, {"line": "W 4f7/2", "atom": "W5", "which_is": "surface W bonded to 10 W, and to I of the species", "atoms_like_it_with_itself": 4, "bond_lengths_ang": {"W": "2.69 to 3.21", "species I": [2.89]}, "height_over_the_clean_face's_outermost_heavy_atom_ang": 0.0, "binding_energy_eV": {"r²SCAN": 31.17, "RPBE": 31.18, "PBEsol": 31.2}, "shifts": [{"from": "the substrate's own line", "eV": {"r²SCAN": -0.22, "RPBE": -0.21, "PBEsol": -0.19}, "initial-state_part_in_r²SCAN_eV": -0.06, "final-state_part_in_r²SCAN_eV": -0.16}], "in_r²SCAN": {"bader_charge_without_and_with_the_hole_e": [0.04, -0.54], "correction_for_the_hole's_images_already_included_eV": 0.0}}], "agreement_of_the_functionals": {"shifts_whose_sign_they_agree_on": 5, "shifts_whose_sign_they_disagree_on": 0, "their_mean_span": "0.12 eV, or 9% of the shifts' mean size"}, "clean_face's_top_atoms'_binding_energies_in_r²SCAN_eV": ["W bonded to 10 W, 0.0 Å deep: 31.16", "W bonded to 14 W, 2.2 Å deep: 31.40"], "structure": {"about": "In Å, with z along the outward normal. The atoms with lines are numbered, and the rest of the species and the slab's nearest atoms follow.", "cell_ang": [[10.951, 0.0, 0.0], [-3.65, 10.325, 0.0], [0.0, 0.0, 20.0]], "atoms": ["Hf1 0.00 0.00 0.00", "I2 1.33 2.91 0.15", "I3 -2.36 1.46 0.70", "W4 -0.94 -1.31 -2.23", "W5 0.03 -3.91 -2.20", "I 2.36 -1.46 0.70", "I -1.32 -2.91 0.15", "W -1.83 -2.60 -4.41", "W -0.91 -5.17 -4.38", "W 0.91 -6.46 -2.22", "W 0.91 -2.58 -4.39", "W 0.00 0.00 -4.41", "W -1.82 1.25 -2.14", "W 2.75 -3.86 -2.22", "W 0.94 1.31 -2.23", "W -3.70 -1.28 -2.24", "W 1.82 -1.25 -2.14", "W -2.75 -3.87 -2.23", "W -0.03 3.92 -2.20", "W 2.76 3.87 -2.23", "W 1.83 -5.16 -4.38", "W -2.74 -0.01 -4.39", "W -1.82 -6.47 -2.24"]}, "run_times": ["the ground state of a slab in VASP, in PBEsol and then RPBE and then r²SCAN (69 atoms): 3,989 s on 16 vCPUs (AMD EPYC).", "a core hole of a slab in VASP, in PBEsol and then RPBE and then r²SCAN, 5 runs (69 atoms): 3,277 to 7,626 s each on 16 vCPUs (AMD EPYC, Intel Xeon)."]}